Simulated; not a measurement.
{"formula": "CaLa2MgFe", "space_group": "P4/mmm", "property": "electric field gradients and quadrupole couplings", "method": {"name": "r²SCAN", "program": "dft", "known_error": "In our tests on 74 crystals, none a known magnet or with a U, 83 quadrupole couplings lay typically 10% from the measured ones, but small ones can be far off, and in four salts with nearly degenerate d orbitals Fe's Mössbauer splittings were mostly 1.6 to 3 times too large."}, "notes": ["The gradients are for atoms at rest. Vzz is the tensor's principal value of largest size. A coupling is the size of eQVzz/h, for the isotope's tabulated quadrupole moment Q (Stone, IAEA, INDC(NDS)-0833, 2021).", "The gradients are those of the magnetic state, whose order, uneven filling of the orbitals or slight distortion can give a site a gradient or an asymmetry that the structure's symmetry forbids. Where it makes a site's atoms differ, the largest is given. An NQR line leaves out the hyperfine field of that order, which would split it.", "The remaining notes are on the crystal's structure and ground state.", "r²SCAN puts the magnetic metals Cr, Fe and Co too low in energy beside many of their compounds, so one that has been made can seem unstable, most of all where that element is among its competing phases.", "r²SCAN can give a metal moments that are too large, or that the real one lacks, and can choose the wrong order."], "caution": "Some of these results are doubtful; see the notes after them.", "structure": {"cell": {"a": 5.373, "c": 5.401}, "sites": [["Ca", "1a", 0, 0, 0], ["La", "2e", 0, 0.5, 0.5], ["Mg", "1c", 0.5, 0.5, 0], ["Fe", "1d", 0.5, 0.5, 0.5]], "relaxed_in": "r²SCAN", "starting_structure": "a calculated one from the Alexandria database"}, "values": {"sites": {"Ca": {"Vzz_1e21_V_per_m2": -0.73, "asymmetry": 0.0, "isotope": "43Ca", "quadrupole_coupling_size_MHz": 0.723, "highest_NQR_line_MHz": 0.155}, "La": {"Vzz_1e21_V_per_m2": 7.09, "asymmetry": 0.72, "Vzz_axis": "at right angles to c (towards a neighbouring Fe)", "isotope": "139La", "quadrupole_coupling_size_MHz": 35.3, "highest_NQR_line_MHz": 7.15}, "Mg": {"Vzz_1e21_V_per_m2": -2.85, "asymmetry": 0.0, "isotope": "25Mg", "quadrupole_coupling_size_MHz": 13.7, "highest_NQR_line_MHz": 4.12}, "Fe": {"Vzz_1e21_V_per_m2": -4.64, "asymmetry": 0.0}}}, "ground_state": {"method": "r²SCAN", "program": "dft", "energy_above_hull_meV_per_atom": 224, "magnetic_order": "antiferromagnetic"}, "notes_on_the_results": {"notes": ["At Ca, Mg and Fe, a coarser mesh of k-points may change the gradient by up to a quarter, or by 0.04 × 10²¹ V/m² where it is small.", "The remaining notes are on the crystal's structure and ground state.", "Against the structure on which the magnetic orders were first compared, the lowest one's relaxation strains the crystal by up to 2.0%."]}, "run_times": {"this_property": ["r²SCAN single point with electric field gradients, 2 runs (10 atoms, spin-polarised): 43 s (600 k-points) and 83 s (11×11×11 k-mesh) on 16 vCPUs (Intel Xeon)."]}}